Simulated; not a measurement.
{"property": "formation energy and charge levels of a defect in a 2D semiconductor or insulator", "host": "monolayer ZrSe₂ (1T)", "formula": "ZrSe2", "defect": "vanadium (V) on a site of Zr beside a vacancy on a site of Se", "symbol": "V_Zr–v_Se", "series": ["Atoms on a site of Zr, beside a vacancy on a site of Se, in monolayer ZrSe₂, with what is put in changing", "Monolayers with V on the site of a cation beside a vacancy on the site of an anion, with the host changing"], "method": "Plane-wave PAW DFT in our DFT code, on a free-standing monolayer that repeats only in its plane, with no symmetry and no vibrations. r²SCAN+rVV10 made 73 rough relaxations in a cell of 36 sites at one k-point, from different sites, remade bonds, random moves and net spins, and from the lowest neutral shapes among 120 relaxations in a learned potential. The search had no starts from the learned potential PET-MAD. In 3,051 other cases its starts gave a neutral form over 0.1 eV (4% of a typical gap) below the other first starts' in 1.0%, and such a form of another defect in 2.4%. That test covered only neutral states. r²SCAN+rVV10 relaxed the lowest few at each charge in the main cell of 108 sites at Γ, and HSE06, which has no dispersion here, relaxed the lowest few of those, and each charge's shape at the next. r²SCAN+rVV10 also tried HSE06's lowest. rev-vdW-DF2 relaxed only r²SCAN+rVV10's lowest, or failing that HSE06's. Each of these three functionals has its own lattice, which is held. Forces were brought under 0.025 eV/Å. The charges from −2 to +2 were tried. The screened hybrid is a single point on HSE06's structure. It is r²SCAN with a share of exact exchange that follows the sheet's calculated screening, from 7% at short range to 100% at long range. Spin–orbit coupling is only in the values that name it, which are single points with any moment along the normal. Each listed charge's lowest state in the main cell was tested by our DFT code's search for lower electronic states. A charged cell is corrected to a lone defect by our own form of the dielectric-slab correction (after Komsa and others, Phys. Rev. X 4, 031044), with r²SCAN+rVV10's static polarisabilities and the far atoms' potentials.", "lab_check_and_known_error": "This kind missed its lab check for levels, sites and ionisation energies, and passed it for the type of doping. The levels were measured by tunnelling in Mo and W dichalcogenides on substrates, while these sheets are free, and are themselves uncertain by 0.1 to 0.35 eV. With spin–orbit shifts added, HSE06's one-electron levels missed 21 measured depths by 0.30 eV on average (14% of the gap, against a mark of 10%), mostly by being shallower, and ordered 87% of clearly different pairs rightly. Its charge transition levels missed 12 by 0.29 eV (15%), the screened hybrid's by 0.27 (14%), and both ordered only 55% rightly. HSE06 had the measured type of doping in 24 of 26 cases, and the site, shape or spin in 10 of 14, some of them measured on thicker crystals, and two hosts' ionisation energies missed by 3% on average. Before doubtful measurements were set aside those were 25 of 29, 10 of 15 and, for three hosts, 6%. No formation energy was checked against a measurement. In r²SCAN+rVV10, and mostly in Mo and W dichalcogenides, a cell about twice as large moved formation energies and levels by 0.02 eV on average (under 1% of the mean energy or gap), though a shallow carrier's can move by 0.2. In that functional VASP repeated 49 formation energies to 0.02 eV on average (0.7% of their mean size), and 99 levels to under 0.01 eV (0.3% of the gap). In 59 cases from across this kind, a search with three times the starts found an HSE06 state that was over 0.1 eV lower (4% of a typical gap) at 10 of 195 charges, by up to 0.85 eV, though at none in a Mo or W dichalcogenide.", "definitions": "A defect counts as named while its guests stay near their sites and no other atom leaves its own by most of a bond. Other defects of the same atoms, such as swaps, weren't searched in full. Charge transition levels are thermodynamic, between the lowest shapes and spins found at each charge, and include the weakly screened energy of charging a sheet in vacuum. Of the band gaps, only the screened hybrid's and G₀W₀'s have that energy too, so a level just beyond another method's edge (a negative depth) can be inside a free sheet's gap. The screened hybrid's depths can be a few tenths of an eV too large, as its gap is mostly wider than G₀W₀'s and lacks spin–orbit coupling. A substrate or a dielectric would narrow the gap, and make donors and acceptors shallower. A carrier spreads over the cell if its mean weight on the outer half of the atoms is over 60% of that on all. A charge that is only such a carrier isn't counted, and a method that doesn't hold a charge has no value for its levels. A defect that is positive at mid-gap acts as a donor, and one that is negative as an acceptor, while a neutral one may still be a deep trap. There two charges are given where a level lies within 0.1 eV, and a neutral defect's spread carrier counts as given up. The screening length is 2π times the in-plane polarisability. One-electron levels are Kohn–Sham eigenvalues above that method's valence band, aligned by the far atoms with no charge correction. They're among the ten bands on either side of the last filled one, less those that spread over the cell. Without spin or spin–orbit coupling each holds two electrons. HSE06's solid reservoirs have r²SCAN+rVV10's cells, which are scaled to its own minimum unless they hold layers, chains or molecules. In a limit that is rich in one of the host's elements, the monolayer sets the other's, and no further compound is considered. A method in which the monolayer is unstable against its elements has no such limits. Heights count from the bent sheet, and nearest atoms are in Å from the defect's middle, with z along the normal. Moments are Hirshfeld's. A small v is a vacancy.", "notes": ["HSE06 suits metals poorly, so its formation energies that rest on metallic vanadium are less sure, though the levels don't rest on that. In HSE06, r²SCAN+rVV10 and rev-vdW-DF2 that metal has a cohesion of about 3.5, 4.9 and 5.6 eV an atom.", "At the charge -1, HSE06 didn't hold a further electron at the defect.", "At the charge -2, r²SCAN+rVV10 didn't hold a further electron at the defect."], "host_values": {"lattice_constants_Å": {"HSE06": [3.792], "r²SCAN+rVV10": [3.793], "rev-vdW-DF2": [3.777]}, "bonds_in_HSE06_Å": {"Zr–Se": [2.69]}, "band_gap_eV": {"HSE06": 1.21, "screened hybrid": 1.82, "r²SCAN+rVV10": 0.84, "rev-vdW-DF2": 0.46, "r²SCAN+rVV10 with spin–orbit coupling": 0.69, "G₀W₀ from r²SCAN, on HSE06's structure": 1.74}, "valence_band_from_the_vacuum_eV": {"HSE06": -6.18, "screened hybrid": -6.5, "r²SCAN+rVV10": -5.99, "rev-vdW-DF2": -5.76, "r²SCAN+rVV10 with spin–orbit coupling": -5.83}, "static_screening_length_in_r²SCAN+rVV10_Å": 169.1, "carriers_trapped_by_the_perfect_sheet": {"about": "In the same cells and methods, the sheet with no defect was searched for a pair of holes or of electrons that traps itself, from joined atoms and broken bonds, and in HSE06 for a single carrier, from a few distortions. A positive depth means that they are lower trapped than in the band, and a negative one that the state is metastable. No barrier to trapping was calculated, and none of this was checked against a measurement.", "states": [{"carriers": "two holes", "structure_in_HSE06": "Of the host's atoms, these have drawn together: Se–Se from 3.79 to 2.39 Å. Of the host's atoms, these have drawn apart: Se–Zr from 2.69 to 3.69 Å (×2). The sheet bends by 0.3 Å across the cell.", "transition": "(+2/0)", "above_the_valence_band_eV": {"HSE06": -0.48, "screened hybrid": -0.25, "r²SCAN+rVV10": -0.73}}]}, "formation_energy_eV_per_formula_unit": {"HSE06": -4.71, "r²SCAN+rVV10": -4.49, "rev-vdW-DF2": -3.9}}, "formation_energy_when_neutral_eV": {"caution": "Some of these results are doubtful; see the notes after them.", "from non-magnetic bcc V, hcp Zr and solid Se (P3_121)": {"HSE06": 3.46, "r²SCAN+rVV10": 4.26, "rev-vdW-DF2": 4.14}, "on the two limits": "They are lower bounds, since a guest's own compounds with the host's elements may form first, which can raise them by several eV.", "Zr-rich, with V from non-magnetic bcc V": {"HSE06": 1.11, "r²SCAN+rVV10": 2.01, "rev-vdW-DF2": 2.19}, "Se-rich, with V from non-magnetic bcc V": {"HSE06": -1.25, "r²SCAN+rVV10": -0.23, "rev-vdW-DF2": 0.24}, "notes_on_the_results": {"caution": ["The defect overlaps its images, so this value depends on the cell's size. In r²SCAN+rVV10 it moves by +0.18 eV from Γ to the zone's boundary."]}}, "energy_to_part_it_into_its_two_neutral_defects_eV": {"HSE06": 1.78, "r²SCAN+rVV10": 1.32, "rev-vdW-DF2": 0.71}, "charge_with_the_Fermi_level_at_mid_gap": {"HSE06": "+1 or 0", "screened hybrid": "+1 or 0", "r²SCAN+rVV10": "+1 or 0", "rev-vdW-DF2": "+1 or 0"}, "charges_stable_within_the_gap": {"HSE06": [1, 0], "screened hybrid": [2, 1, 0]}, "charge_transition_levels": [{"transition": "(+2/+1)", "from_the_vacuum_eV": {"HSE06": -6.29, "screened hybrid": -6.17, "r²SCAN+rVV10": -6.03, "rev-vdW-DF2": -5.83, "r²SCAN+rVV10 with spin–orbit coupling": -6.02}, "above_the_valence_band_eV": {"HSE06": -0.11, "screened hybrid": 0.32, "r²SCAN+rVV10": -0.04, "rev-vdW-DF2": -0.07, "r²SCAN+rVV10 with spin–orbit coupling": -0.19}, "below_the_conduction_band_eV": {"HSE06": 1.32, "screened hybrid": 1.5, "r²SCAN+rVV10": 0.88, "rev-vdW-DF2": 0.52, "r²SCAN+rVV10 with spin–orbit coupling": 0.87}}, {"transition": "(+1/0)", "from_the_vacuum_eV": {"HSE06": -5.62, "screened hybrid": -5.65, "r²SCAN+rVV10": -5.6, "rev-vdW-DF2": -5.57, "r²SCAN+rVV10 with spin–orbit coupling": -5.59}, "above_the_valence_band_eV": {"HSE06": 0.56, "screened hybrid": 0.84, "r²SCAN+rVV10": 0.39, "rev-vdW-DF2": 0.19, "r²SCAN+rVV10 with spin–orbit coupling": 0.24}, "below_the_conduction_band_eV": {"HSE06": 0.65, "screened hybrid": 0.98, "r²SCAN+rVV10": 0.45, "rev-vdW-DF2": 0.26, "r²SCAN+rVV10 with spin–orbit coupling": 0.45}}], "agreement_of_the_methods": "HSE06, r²SCAN+rVV10 and rev-vdW-DF2 agree on the sign of the formation energy from the elements, and span 0.80 eV, or 19% of the largest. HSE06, screened hybrid, r²SCAN+rVV10 and rev-vdW-DF2 agree on its charge at mid-gap, though a level lies close to there. From the vacuum, the 4 functionals' (+2/+1) levels span 0.46 eV, or 38% of HSE06's gap. From the vacuum, the 4 functionals' (+1/0) levels span 0.08 eV, or 7% of HSE06's gap.", "states": [{"charge": 2, "method": "HSE06", "net_spin_μB": 1, "structure": "One V lies 0.31 Å along the normal and 0.47 Å sideways from a site of Zr, with 5 Se at 2.27, 2.48 (×2) and 2.53 (×2) Å and 4 Zr at 3.53 (×2) and 3.80 (×2) Å. A site of Se is empty, and around it Zr–Zr is 4.32 Å, against 3.79 Å in the perfect sheet. The two sites are 2.69 Å apart. The sheet bends by 0.2 Å across the cell.", "largest_moments_μB": ["V 1.24", "Se -0.13"], "Bader_charges_e": ["V +1.47"], "one_electron_levels_in_the_gap_eV": {"HSE06": ["1.14: up, empty, 46% on Zr, 34% on Se, 20% on V", "1.18: up, empty, 37% on Zr, 33% on Se, 30% on V"], "r²SCAN+rVV10 with spin–orbit coupling": ["0.51: empty", "0.54: empty"]}, "charge_correction_eV": 1.6, "nearest_atoms": ["V 0.00 -1.33 -0.41", "Se 0.00 -3.18 -1.71", "Se 1.69 -1.87 1.33", "Se -1.69 -1.87 1.33", "Se 1.70 0.17 -1.52", "Se -1.70 0.17 -1.53", "Zr 2.16 2.55 -0.43", "Zr -2.16 2.55 -0.44", "Zr 1.97 -4.22 0.06", "Zr -1.97 -4.22 0.06", "Se -1.88 4.48 1.33", "Se 1.88 4.48 1.33", "Se 3.69 1.38 1.38", "Se -3.69 1.38 1.37", "Zr -3.77 -0.87 -0.13", "Zr 3.77 -0.87 -0.12", "Se 0.00 3.46 -1.71"]}, {"charge": 1, "method": "HSE06", "net_spin_μB": 2, "structure": "One V lies 0.24 Å along the normal and 0.32 Å sideways from a site of Zr, with 5 Se at 2.44, 2.55 (×3) and 2.59 Å and 4 Zr at 3.53, 3.55, 3.72 and 3.74 Å. A site of Se is empty, and around it Zr–Zr is 4.34 Å, against 3.79 Å in the perfect sheet. The two sites are 2.69 Å apart. The sheet bends by 0.2 Å across the cell.", "largest_moments_μB": ["V 1.89"], "Bader_charges_e": ["V +1.43"], "one_electron_levels_in_the_gap_eV": {"HSE06": [], "r²SCAN+rVV10 with spin–orbit coupling": ["0.60: empty"]}, "charge_correction_eV": 0.41, "nearest_atoms": ["V 0.01 -1.26 -0.35", "Se 0.00 -3.28 -1.71", "Se 1.74 -1.97 1.37", "Se -1.77 -1.99 1.39", "Se -1.76 0.13 -1.56", "Se 1.76 0.13 -1.61", "Zr -2.18 2.49 -0.44", "Zr 2.17 2.49 -0.47", "Zr -1.90 -4.21 -0.04", "Zr 1.89 -4.24 -0.04", "Se 1.88 4.41 1.32", "Se -1.88 4.42 1.34", "Se 3.68 1.33 1.35", "Se -3.69 1.33 1.38", "Zr -3.71 -0.94 -0.09", "Zr 3.70 -0.94 -0.13", "Se -0.01 3.40 -1.72"]}, {"charge": 0, "method": "HSE06", "net_spin_μB": 3, "structure": "One V lies 0.12 Å along the normal and 0.36 Å sideways from a site of Zr, with 5 Se at 2.55 and 2.63 (×4) Å and 4 Zr at 3.42 (×2) and 3.67 (×2) Å. A site of Se is empty, and around it Zr–Zr is 4.34 Å, against 3.79 Å in the perfect sheet. The two sites are 2.69 Å apart. The sheet bends by 0.2 Å across the cell.", "largest_moments_μB": ["V 2.55", "Zr 0.07", "Zr 0.07"], "Bader_charges_e": ["V +1.24"], "one_electron_levels_in_the_gap_eV": {"HSE06": [], "r²SCAN+rVV10 with spin–orbit coupling": ["0.12: filled", "0.16: filled", "0.20: filled"]}, "nearest_atoms": ["V 0.00 -1.27 -0.22", "Se 0.00 -3.32 -1.74", "Se 1.76 0.15 -1.57", "Se -1.76 0.15 -1.58", "Se 1.84 -2.02 1.50", "Se -1.84 -2.03 1.50", "Zr 2.17 2.49 -0.47", "Zr -2.17 2.49 -0.47", "Zr -1.84 -4.15 -0.05", "Zr 1.84 -4.15 -0.05", "Zr -3.64 -0.92 -0.07", "Zr 3.65 -0.92 -0.07", "Se -1.88 4.42 1.33", "Se 1.88 4.42 1.33", "Se -3.68 1.37 1.38", "Se 3.69 1.37 1.38", "Se 0.00 3.42 -1.72"]}], "run_times": ["r²SCAN+rVV10 single point in our DFT code (36 atoms): 15 s on 4 vCPUs (AMD EPYC).", "r²SCAN+rVV10 rough relaxations of the search, up to eight in turn, in our DFT code, 16 runs (35 atoms): 35 to 1,601 s each on 4 vCPUs (AMD EPYC 9755).", "relaxations with a learned potential, and not DFT (35 atoms): 6 s on one shared H100.", "r²SCAN+rVV10 single point in our DFT code, 5 runs (107 to 108 atoms): 42 to 220 s each on 16 vCPUs (AMD EPYC, AMD EPYC 9755, Intel Xeon 6975P-C).", "r²SCAN+rVV10 relaxation in our DFT code, 5 runs (107 atoms): 302 to 1,126 s each on 16 vCPUs (AMD EPYC 9755).", "HSE06 single point in our DFT code (108 atoms): 16 s on one H200.", "HSE06 relaxation in our DFT code, 6 runs (107 atoms): 22 to 64 s each on one H100.", "HSE06 search for a lower electronic state in our DFT code, 3 runs (107 atoms): 57 to 92 s each on one H100.", "r²SCAN+rVV10 search for a lower electronic state in our DFT code, 3 runs (107 atoms): 561 to 738 s each on 16 vCPUs (AMD EPYC 9755).", "screened hybrid single point in our DFT code (108 atoms): 32 s on one H200.", "screened hybrid single point with a search for a lower electronic state in our DFT code, 3 runs (107 atoms): 125 to 175 s each on one H100.", "rev-vdW-DF2 single point in our DFT code (108 atoms): 57 s on 16 vCPUs (AMD EPYC).", "rev-vdW-DF2 relaxation with a search for a lower electronic state in our DFT code, 3 runs (107 atoms): 262 to 448 s each on 16 vCPUs (AMD EPYC 9755, Intel Xeon 6975P-C).", "r²SCAN+rVV10 spin–orbit single point in our DFT code (108 atoms): 15 s on one H200.", "r²SCAN+rVV10 spin–orbit single point with a search for a lower electronic state in our DFT code, 3 runs (107 atoms): 42 to 46 s each on one H100."]}